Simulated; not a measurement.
{"formula": "SrHfO3", "space_group": "I4/mcm", "property": "infrared spectrum", "method": {"name": "r²SCAN, from the harmonic vibrations at Γ and the Born charges", "program": "dft", "known_error": "In our tests of r²SCAN on 200 measured infrared and Raman lines of 41 crystals, half of the frequencies were within 1.6% and nine in ten within 7%, soft ones worst, but no intensity was compared with a measurement."}, "notes": ["The lines are at their harmonic, transverse frequencies, and a negative one is imaginary. Stability away from Γ wasn't calculated. Only some are described one by one, mostly the strongest. Intensities are areas, averaged over directions and for a mole of the formula as it's written. A relative one has the largest as 100, and is null where symmetry forbids the line. Brackets give the direction of the field that is absorbed. Only the main shares of the kinetic energy are given. A line with no motion named may still stretch bonds.", "The values leave out spin–orbit coupling.", "The remaining notes are on the crystal's structure and ground state.", "A real form can lie above another if it is made at high pressure or temperature. DFT can also misrank two forms, as r²SCAN puts rutile above anatase, and hcp Co above bcc.", "The gap in r²SCAN is typically 20 to 30% too narrow, by our tests.", "With spin–orbit coupling a gap in r²SCAN is usually too narrow, so it needn't be nearer the real one than the gap without."], "caution": "Some of these results are doubtful; see the notes after them.", "structure": {"cell": {"a": 5.743, "c": 8.294}, "sites": [["Sr", "4b", 0, 0.5, 0.25], ["Hf", "4c", 0, 0, 0], ["O", "4a", 0, 0, 0.25], ["O", "8h", 0.1959, 0.6959, 0]], "relaxed_in": "r²SCAN", "starting_structure": "a calculated one from the Materials Project"}, "values": {"infrared_active_lines": 8, "strongest_line_cm-1": null, "as_calculated_for_the_unstable_structure": {"strongest_line_cm-1": 536, "its_intensity_km_per_mol": 1289, "total_intensity_km_per_mol": 5549, "highest_polar_longitudinal_frequency_cm-1": 735, "lines": [{"frequency_cm-1": -75, "symmetry": "Eg", "relative_intensity": null, "raman_active": true, "kinetic_energy": "O 88%"}, {"frequency_cm-1": 106, "symmetry": "Eu (⊥ c)", "relative_intensity": 43, "raman_active": false, "kinetic_energy": "Sr 64%, O 26%"}, {"frequency_cm-1": 146, "symmetry": "A2u (∥ c)", "relative_intensity": 7, "raman_active": false, "kinetic_energy": "Sr 72%, Hf 22%"}, {"frequency_cm-1": 185, "symmetry": "Eu (⊥ c)", "relative_intensity": 74, "raman_active": false, "kinetic_energy": "Hf 58%, O 37%"}, {"frequency_cm-1": 213, "symmetry": "Eu (⊥ c)", "relative_intensity": 3, "raman_active": false, "kinetic_energy": "O 64%, Hf 33%"}, {"frequency_cm-1": 223, "symmetry": "A2u (∥ c)", "relative_intensity": 89, "raman_active": false, "kinetic_energy": "O 80%, Hf 20%"}, {"frequency_cm-1": 261, "symmetry": "Eu (⊥ c)", "relative_intensity": 60, "raman_active": false, "kinetic_energy": "O 59%, Hf 41%"}, {"frequency_cm-1": 536, "symmetry": "Eu (⊥ c)", "relative_intensity": 100, "raman_active": false, "kinetic_energy": "O 99%", "motion": "stretches Hf–O"}, {"frequency_cm-1": 563, "symmetry": "A2u (∥ c)", "relative_intensity": 54, "raman_active": false, "kinetic_energy": "O 99%", "motion": "stretches Hf–O"}, {"frequency_cm-1": 830, "symmetry": "A2g", "relative_intensity": null, "raman_active": false, "kinetic_energy": "O 100%", "motion": "stretches Hf–O"}], "all_absorbing_lines_cm-1": [106, 146, 185, 213, 223, 261, 536, 563], "their_relative_intensities": [43, 7, 74, 3, 89, 60, 100, 54]}}, "ground_state": {"method": "r²SCAN", "program": "dft", "energy_above_hull_meV_per_atom": 7, "magnetic_order": "none"}, "notes_on_the_results": {"notes": ["By symmetry, the optical modes are A1g + B1g + 2B2g + 3Eg, seen in Raman spectra alone; 3A2u + 5Eu, seen in infrared spectra alone; and A1u + 2A2g + B1u, seen in neither.", "The second strongest line, at 223 cm⁻¹, is 89% as strong as the strongest, so a small error could make them change places. No line or strength counts as a value, since the structure is unstable.", "The Born charges, as means over directions and each element's atoms, are 2.50 for Sr, 5.63 for Hf and −2.71 for O.", "An imaginary frequency means that in r²SCAN the crystal would distort along that vibration. Moving the atoms along the vibration at 75i cm⁻¹ would lower the space group to C2/c or C2/m, or further, depending on how its components are combined.", "The remaining notes are on the crystal's structure and ground state.", "The crystal lies 7 meV per atom above another structure of this formula, one from the Materials Project in space group Pnma."]}, "run_times": {"this_property": ["r²SCAN DFPT Γ-point phonons, permittivity and Born charges with their ground state (10 atoms, 75 k-points, 144-point k-mesh for the field's response in a reduced basis): 2.0 min on 16 vCPUs (AMD EPYC)."]}}